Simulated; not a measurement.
{"formula": "LiCd2CrF8", "space_group": "Cmmm", "property": "band gap", "method": {"name": "HSE06, without phonons or spin–orbit coupling", "program": "dft", "known_error": "In our tests on 44 magnetic insulators of 3d metals, HSE06 missed the measured gap, mostly an edge of absorption, by 0.7 eV on average, and was usually too wide."}, "notes": ["The least direct gap is taken within one spin.", "Excitations within a partly filled d shell can absorb light far below this gap.", "Coordinates of k are in the reciprocal axes of the conventional cell.", "The remaining notes are on the crystal's structure and ground state.", "r²SCAN+U can choose the wrong magnetic order, or give one to a crystal that really has none."], "caution": "The crystal's structure or ground state is in some doubt; see the notes after the results.", "structure": {"cell": {"a": 6.697, "b": 6.961, "c": 6.739}, "sites": [["Li", "2a", 0, 0, 0], ["Cd", "4l", 0, 0.5, 0.2426], ["Cr", "2d", 0, 0, 0.5], ["F", "4g", 0.2822, 0, 0], ["F", "4h", 0.2861, 0, 0.5], ["F", "8n", 0, 0.1824, 0.2866]], "relaxed_in": "r²SCAN+U (U = 1 eV on Cr)", "starting_structure": "a calculated one from the Alexandria database"}, "values": {"band_gap_eV": 5.27, "gap_type": "indirect", "valence_top_at": "Γ", "conduction_bottom_at": "zone-boundary point k = (0, 1, 0)", "least_direct_gap_eV": 5.33, "least_direct_gap_at": "Γ", "sizes_of_the_largest_moments_within_atomic_spheres_μB": {"Cr": 2.44}}, "ground_state": {"method": "r²SCAN+U", "program": "dft", "energy_above_hull_meV_per_atom": 48, "band_gap_eV": 3.59, "magnetic_order": "ferromagnetic", "kind_of_order_is_decided_in_this_method": false}, "notes_on_the_results": {"notes": ["Both edges belong to the majority spin.", "The remaining notes are on the crystal's structure and ground state.", "The magnetic order is undecided, since the lowest states are too close to rank with confidence.", "The gap depends on the order: in r²SCAN+U and on the same k-points, another state, with opposed spins and no net moment, has a gap that is 0.07 eV wider."]}, "run_times": {"this_property": ["HSE06 single point with band energies (12 atoms, 32 k-points, bands at 1 k-point, spin-polarised): 22 s on 16 vCPUs (AMD EPYC)."]}}